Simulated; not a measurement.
{"formula": "NaCu2SbCl6", "space_group": "R-3", "property": "band gap", "method": {"name": "HSE06, without phonons or spin–orbit coupling, but for the values that name the coupling", "program": "dft", "known_error": "In our tests on 80 compounds of Cu or Ag, HSE06 missed the measured gap by 0.35 eV on average, and was usually too narrow."}, "notes": ["The change that spin–orbit coupling makes to the gap is from HSE06 made self-consistent with it.", "Coordinates of k are in the reciprocal axes of the conventional cell.", "The remaining notes are on the crystal's structure and ground state.", "r²SCAN binds monovalent Cu in halides too weakly against divalent Cu and the metal, by 0.3 to 0.5 eV for each Cu atom in our tests against measurement. So it makes the real CuCl, CuBr and CuI unstable, and halides with less Cu too stable."], "values": {"band_gap_eV": 3.23, "gap_type": "indirect", "valence_top_at": "zone-boundary point k = (0, 0.5, 1)", "conduction_bottom_at": "zone-boundary point k = (0, 0, 1.5)", "least_direct_gap_eV": 3.51, "least_direct_gap_at": "zone-boundary point k = (0, 0, 1.5)", "band_gap_with_spin_orbit_eV": 3.11, "least_direct_gap_with_spin_orbit_eV": 3.32}, "structure": {"cell": {"a": 6.675, "c": 18.459}, "sites": [["Na", "3a", 0, 0, 0], ["Cu", "6c", 0, 0, 0.2459], ["Sb", "3b", 0, 0, 0.5], ["Cl", "18f", 0.0012, 0.3385, 0.0846]], "relaxed_in": "r²SCAN+rVV10", "starting_structure": "a calculated one from the Alexandria database"}, "ground_state": {"method": "r²SCAN+rVV10", "program": "dft", "energy_above_hull_meV_per_atom": 54, "band_gap_eV": 2.14, "band_gap_with_spin_orbit_eV": 2.02, "magnetic_order": "none"}, "run_times": {"this_property": ["HSE06 single point with band energies, 2 runs (10 atoms): 7 s (16 k-points, bands at 1 k-point) and 23 s (50 k-points, bands at 3 k-points) on 16 vCPUs.", "HSE06+SOC single point with band energies (10 atoms, 16 k-points, bands at 1 k-point): 78 s on 16 vCPUs (Intel Xeon).", "Together these used 29 vCPU-minutes."]}}